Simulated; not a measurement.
{"formula": "Sr6MnN5", "space_group": "P6_3/mcm", "property": "infrared spectrum", "method": {"name": "r²SCAN, from the harmonic vibrations at Γ and the Born charges, with those charges from Berry phases, and with the electronic permittivity in HSE06", "program": "dft", "known_error": "In our tests of r²SCAN on 200 measured infrared and Raman lines of 41 crystals, half of the frequencies were within 1.6% and nine in ten within 7%, soft ones worst, but no intensity was compared with a measurement; none of those tests was on a magnet."}, "notes": ["In our tests HSE06's electronic permittivity was 5% below the measured one in MnO, and 7 to 25% below PBEsol+U's in four oxides.", "Only a few kinds of bond are examined in naming a mode's motion, so it may also stretch others.", "The magnetic order has less symmetry than the atoms, and the modes are averaged over its domains, so any splitting that it causes is left out.", "The lines are at their harmonic, transverse frequencies. Stability away from Γ wasn't calculated. Intensities are areas, averaged over directions and for a mole of the formula as it's written. A relative one has the largest as 100, and is null where symmetry forbids the line. Brackets give the direction of the field that is absorbed. Only the main shares of the kinetic energy are given.", "The remaining notes are on the crystal's structure and ground state.", "r²SCAN can choose the wrong magnetic order, or give one to a crystal that really has none."], "caution": "Some of these results are doubtful; see the notes after them.", "structure": {"cell": {"a": 6.593, "c": 13.14}, "sites": [["Sr", "12k", 0.3943, 0, 0.1202], ["Mn", "2a", 0, 0, 0.25], ["N", "4d", "1/3", "2/3", 0], ["N", "6g", 0.7293, 0, 0.25]], "relaxed_in": "r²SCAN", "starting_structure": "a guess, made by putting other elements into another crystal's structure, and relaxing or resizing it with learned potentials"}, "values": {"infrared_active_lines": 10, "strongest_line_cm-1": 668, "its_intensity_km_per_mol": 3135, "total_intensity_km_per_mol": 9653, "highest_polar_longitudinal_frequency_cm-1": 721, "lines": [{"frequency_cm-1": 48, "symmetry": "E2u", "relative_intensity": null, "raman_active": false, "kinetic_energy": "Sr 96%"}, {"frequency_cm-1": 64, "symmetry": "E2g", "relative_intensity": null, "raman_active": true, "kinetic_energy": "Sr 83%"}, {"frequency_cm-1": 66, "symmetry": "A2u (∥ c)", "relative_intensity": 1, "raman_active": false, "kinetic_energy": "Sr 89%"}, {"frequency_cm-1": 69, "symmetry": "E1g", "relative_intensity": null, "raman_active": true, "kinetic_energy": "Sr 100%"}, {"frequency_cm-1": 86, "symmetry": "B2g", "relative_intensity": null, "raman_active": false, "kinetic_energy": "Sr 98%"}, {"frequency_cm-1": 94, "symmetry": "E2u", "relative_intensity": null, "raman_active": false, "kinetic_energy": "Sr 99%"}, {"frequency_cm-1": 95, "symmetry": "B1u", "relative_intensity": null, "raman_active": false, "kinetic_energy": "Sr 100%"}, {"frequency_cm-1": 112, "symmetry": "A1g", "relative_intensity": null, "raman_active": true, "kinetic_energy": "Sr 100%"}, {"frequency_cm-1": 114, "symmetry": "E1g", "relative_intensity": null, "raman_active": true, "kinetic_energy": "Sr 99%"}, {"frequency_cm-1": 126, "symmetry": "E1u (⊥ c)", "relative_intensity": 6, "raman_active": false, "kinetic_energy": "Sr 83%"}, {"frequency_cm-1": 130, "symmetry": "B2g", "relative_intensity": null, "raman_active": false, "kinetic_energy": "Sr 63%, Mn 30%"}, {"frequency_cm-1": 132, "symmetry": "E2g", "relative_intensity": null, "raman_active": true, "kinetic_energy": "Sr 100%"}, {"frequency_cm-1": 134, "symmetry": "B1u", "relative_intensity": null, "raman_active": false, "kinetic_energy": "Sr 94%"}, {"frequency_cm-1": 144, "symmetry": "E1u (⊥ c)", "relative_intensity": 5, "raman_active": false, "kinetic_energy": "Sr 83%"}, {"frequency_cm-1": 144, "symmetry": "E2g", "relative_intensity": null, "raman_active": true, "kinetic_energy": "Sr 50%, Mn 30%, N 20%"}, {"frequency_cm-1": 148, "symmetry": "E2u", "relative_intensity": null, "raman_active": false, "kinetic_energy": "Sr 93%"}, {"frequency_cm-1": 159, "symmetry": "E1g", "relative_intensity": null, "raman_active": true, "kinetic_energy": "Sr 86%"}, {"frequency_cm-1": 161, "symmetry": "B1g", "relative_intensity": null, "raman_active": false, "kinetic_energy": "Sr 95%"}, {"frequency_cm-1": 163, "symmetry": "A2g", "relative_intensity": null, "raman_active": false, "kinetic_energy": "Sr 88%"}, {"frequency_cm-1": 180, "symmetry": "A2u (∥ c)", "relative_intensity": 33, "raman_active": false, "kinetic_energy": "N 57%, Sr 23%, Mn 20%", "motion": "shifts MnN₃ groups"}, {"frequency_cm-1": 187, "symmetry": "B2u", "relative_intensity": null, "raman_active": false, "kinetic_energy": "Sr 85%"}, {"frequency_cm-1": 187, "symmetry": "E1u (⊥ c)", "relative_intensity": 36, "raman_active": false, "kinetic_energy": "Sr 47%, N 27%, Mn 26%"}, {"frequency_cm-1": 189, "symmetry": "A1u", "relative_intensity": null, "raman_active": false, "kinetic_energy": "Sr 100%"}, {"frequency_cm-1": 194, "symmetry": "E1g", "relative_intensity": null, "raman_active": true, "kinetic_energy": "N 86%", "motion": "turns MnN₃ groups"}, {"frequency_cm-1": 196, "symmetry": "E2u", "relative_intensity": null, "raman_active": false, "kinetic_energy": "N 93%", "motion": "turns MnN₃ groups"}, {"frequency_cm-1": 199, "symmetry": "E2g", "relative_intensity": null, "raman_active": true, "kinetic_energy": "Sr 65%, N 19%, Mn 15%"}, {"frequency_cm-1": 203, "symmetry": "A2u (∥ c)", "relative_intensity": 0, "raman_active": false, "kinetic_energy": "Mn 60%, N 34%", "motion": "bends MnN₃ groups"}, {"frequency_cm-1": 207, "symmetry": "A1g", "relative_intensity": null, "raman_active": true, "kinetic_energy": "Sr 100%"}, {"frequency_cm-1": 239, "symmetry": "B2g", "relative_intensity": null, "raman_active": false, "kinetic_energy": "Mn 68%, Sr 26%"}, {"frequency_cm-1": 251, "symmetry": "A2g", "relative_intensity": null, "raman_active": false, "kinetic_energy": "N 93%", "motion": "turns MnN₃ groups"}, {"frequency_cm-1": 255, "symmetry": "B2u", "relative_intensity": null, "raman_active": false, "kinetic_energy": "N 85%", "motion": "turns MnN₃ groups"}, {"frequency_cm-1": 258, "symmetry": "B2g", "relative_intensity": null, "raman_active": false, "kinetic_energy": "N 86%"}, {"frequency_cm-1": 303, "symmetry": "B1g", "relative_intensity": null, "raman_active": false, "kinetic_energy": "N 95%"}, {"frequency_cm-1": 303, "symmetry": "E1u (⊥ c)", "relative_intensity": 80, "raman_active": false, "kinetic_energy": "N 94%"}, {"frequency_cm-1": 304, "symmetry": "A2g", "relative_intensity": null, "raman_active": false, "kinetic_energy": "N 94%"}, {"frequency_cm-1": 312, "symmetry": "E2u", "relative_intensity": null, "raman_active": false, "kinetic_energy": "N 96%"}, {"frequency_cm-1": 325, "symmetry": "E2g", "relative_intensity": null, "raman_active": true, "kinetic_energy": "N 92%", "motion": "bends MnN₃ groups"}, {"frequency_cm-1": 369, "symmetry": "E1u (⊥ c)", "relative_intensity": 5, "raman_active": false, "kinetic_energy": "N 89%", "motion": "bends MnN₃ groups"}, {"frequency_cm-1": 384, "symmetry": "E1g", "relative_intensity": null, "raman_active": true, "kinetic_energy": "N 100%"}, {"frequency_cm-1": 414, "symmetry": "E2g", "relative_intensity": null, "raman_active": true, "kinetic_energy": "N 95%"}, {"frequency_cm-1": 425, "symmetry": "A2u (∥ c)", "relative_intensity": 42, "raman_active": false, "kinetic_energy": "N 98%"}, {"frequency_cm-1": 478, "symmetry": "B1u", "relative_intensity": null, "raman_active": false, "kinetic_energy": "N 94%"}, {"frequency_cm-1": 668, "symmetry": "E1u (⊥ c)", "relative_intensity": 100, "raman_active": false, "kinetic_energy": "N 67%, Mn 33%", "motion": "stretches Mn–N antisymmetrically"}, {"frequency_cm-1": 668, "symmetry": "E2g", "relative_intensity": null, "raman_active": true, "kinetic_energy": "N 67%, Mn 33%", "motion": "stretches Mn–N antisymmetrically"}, {"frequency_cm-1": 700, "symmetry": "B1u", "relative_intensity": null, "raman_active": false, "kinetic_energy": "N 100%", "motion": "stretches Mn–N symmetrically"}, {"frequency_cm-1": 702, "symmetry": "A1g", "relative_intensity": null, "raman_active": true, "kinetic_energy": "N 100%", "motion": "stretches Mn–N symmetrically"}]}, "ground_state": {"method": "r²SCAN", "program": "dft", "energy_above_hull_meV_per_atom": 11, "magnetic_order": "antiferromagnetic"}, "notes_on_the_results": {"notes": ["By symmetry, the optical modes are 3A1g + 5E1g + 7E2g, seen in Raman spectra alone; 4A2u + 6E1u, seen in infrared spectra alone; and A1u + 3A2g + 2B1g + 4B1u + 4B2g + 2B2u + 5E2u, seen in neither.", "The second strongest line, at 303 cm⁻¹, is 80% as strong as the strongest, so a small error could make them change places.", "The Born charges, as means over directions and each element's atoms, are 2.19 for Sr, −0.24 for Mn and −2.58 for N. A line's dipole needn't follow from the mean Born charges, since their principal values run from −4.05 to 1.67 for Mn and from −4.00 to −0.84 for N.", "The remaining notes are on the crystal's structure and ground state.", "Without a U, the gap in r²SCAN of a compound with moments on an open d shell can be several times too narrow."]}, "run_times": {"this_property": ["r²SCAN finite-difference Γ-point phonons with their ground state (48 atoms, 24 k-points, spin-polarised): 26 min on 16 vCPUs (Intel Xeon).", "r²SCAN single point with Berry-phase polarisation, 24 runs (48 atoms, 72 k-points, spin-polarised): 50 s to 8.7 min each on 16 vCPUs, summing to 96 min.", "HSE06 single point (48 atoms, 8 k-points, spin-polarised): 2.0 min on 16 vCPUs (AMD EPYC).", "HSE06 DFPT permittivity and Born charges with their ground state (48 atoms, 8 k-points, further k-points of its own for the field's response, spin-polarised): 19 min on 32 vCPUs (Intel Xeon).", "Together these used 43 vCPU-hours."]}}